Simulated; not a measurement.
{"formula": "P4ON6", "space_group": "Pnnm", "property": "infrared spectrum", "method": {"name": "r²SCAN, from the harmonic vibrations at Γ and the Born charges", "program": "dft", "known_error": "In our tests of r²SCAN on 200 measured infrared and Raman lines of 41 crystals, half of the frequencies were within 1.6% and nine in ten within 7%, soft ones worst, but no intensity was compared with a measurement."}, "notes": ["By symmetry, the optical modes are 8Ag + 8B1g + 7B2g + 7B3g, seen in Raman spectra alone; 6B1u + 10B2u + 10B3u, seen in infrared spectra alone; and 7Au, seen in neither.", "The lines are at their harmonic, transverse frequencies. Stability away from Γ wasn't calculated. Only some are described one by one, mostly the strongest. Intensities are areas, averaged over directions and for a mole of the formula as it's written. A relative one has the largest as 100, and is null where symmetry forbids the line. Brackets give the direction of the field that is absorbed. Only the main shares of the kinetic energy are given. A line with no motion named may still stretch bonds.", "The remaining notes are on the crystal's structure and ground state.", "The gap in r²SCAN is typically 20 to 30% too narrow, by our tests."], "caution": "Some of these results are doubtful; see the notes after them.", "structure": {"cell": {"a": 6.115, "b": 6.859, "c": 6.839}, "sites": [["P", "4e", 0, 0, 0.1859], ["P", "4g", 0.2057, 0.36, 0], ["O", "2c", 0, 0.5, 0], ["N", "4g", 0.1022, 0.137, 0], ["N", "8h", 0.1754, 0.8794, 0.2987]], "relaxed_in": "r²SCAN", "starting_structure": "a calculated one from the Materials Project"}, "values": {"infrared_active_lines": 26, "strongest_line_cm-1": 1351, "its_intensity_km_per_mol": 3361, "total_intensity_km_per_mol": 17723, "highest_polar_longitudinal_frequency_cm-1": 1498, "lines": [{"frequency_cm-1": 80, "symmetry": "Au", "relative_intensity": null, "raman_active": false, "kinetic_energy": "O 48%, N 46%"}, {"frequency_cm-1": 457, "symmetry": "B2u (∥ b)", "relative_intensity": 17, "raman_active": false, "kinetic_energy": "N 67%, O 18%, P 15%"}, {"frequency_cm-1": 501, "symmetry": "B3u (∥ a)", "relative_intensity": 33, "raman_active": false, "kinetic_energy": "N 66%, P 31%"}, {"frequency_cm-1": 869, "symmetry": "B1u (∥ c)", "relative_intensity": 77, "raman_active": false, "kinetic_energy": "N 68%, P 32%", "motion": "stretches P–N"}, {"frequency_cm-1": 963, "symmetry": "B2u (∥ b)", "relative_intensity": 75, "raman_active": false, "kinetic_energy": "N 52%, O 31%, P 17%", "motion": "stretches P–N and P–O"}, {"frequency_cm-1": 1068, "symmetry": "B3u (∥ a)", "relative_intensity": 91, "raman_active": false, "kinetic_energy": "N 47%, O 37%, P 16%", "motion": "stretches P–N and P–O"}, {"frequency_cm-1": 1351, "symmetry": "B1u (∥ c)", "relative_intensity": 100, "raman_active": false, "kinetic_energy": "N 84%, P 16%", "motion": "stretches P–N"}, {"frequency_cm-1": 1388, "symmetry": "B2u (∥ b)", "relative_intensity": 21, "raman_active": false, "kinetic_energy": "N 77%, P 16%", "motion": "stretches P–N"}, {"frequency_cm-1": 1390, "symmetry": "B3u (∥ a)", "relative_intensity": 39, "raman_active": false, "kinetic_energy": "N 75%, P 18%", "motion": "stretches P–N"}, {"frequency_cm-1": 1440, "symmetry": "B1g", "relative_intensity": null, "raman_active": true, "kinetic_energy": "N 85%, P 15%", "motion": "stretches P–N"}], "all_absorbing_lines_cm-1": [110, 121, 147, 255, 258, 364, 376, 380, 402, 426, 427, 457, 501, 650, 661, 762, 778, 811, 869, 953, 963, 1038, 1068, 1351, 1388, 1390], "their_relative_intensities": [0, 0, 0, 0, 0, 0, 8, 3, 10, 12, 4, 17, 33, 4, 1, 14, 4, 0, 77, 4, 75, 10, 91, 100, 21, 39]}, "ground_state": {"method": "r²SCAN", "program": "dft", "energy_above_hull_meV_per_atom": 0, "magnetic_order": "none"}, "notes_on_the_results": {"notes": ["The second strongest line, at 1068 cm⁻¹, is 91% as strong as the strongest, so a small error could make them change places.", "The Born charges, as means over directions and each element's atoms, are 4.20 for P, −2.36 for O and −2.40 for N."]}, "run_times": {"this_property": ["r²SCAN DFPT Γ-point phonons, permittivity and Born charges with their ground state (22 atoms, 36 k-points, 144-point k-mesh for the field's response in a reduced basis): 3.5 min on 16 vCPUs (AMD EPYC)."]}}